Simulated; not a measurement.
{"formula": "NaAu(IO3)4", "space_group": "P1", "property": "point defect", "of": {"defect": "Au vacancy"}, "method": {"name": "r²SCAN supercell at one k-point, searched from several starting structures in PBEsol, corrected for its size, and set against HSE06's band edges", "program": "VASP 6.6.1, with our DFT code for the band edges and the permittivity, and pydefect 0.10.1 for the correction"}, "notes": ["Charges from +3 to −3 were calculated, in a supercell of 72 atoms whose images lie 10.4 Å apart. There, at one mean-value k-point, away from Γ, VASP relaxed 48 defect structures with PBEsol, and then, with r²SCAN, the best at each charge that the defect held. A relaxation stops, often at its first step in the second functional, once it is predicted to gain under 4 meV more in the first or 8 meV in the second, and that gain is counted. One that runs out of steps may have up to 50 meV left. The size correction (after Kumagai and Oba) uses a static permittivity of 7.1 to 10.3 by axis.", "At a charge of −1 or above, the vacancy's holes can bond the anions around it in many ways. So further starting structures brought those anions together, or moved one towards the empty site. The most promising new structures, if any, were also relaxed in r²SCAN, and count where it finds them clearly lower. A still lower one isn't ruled out.", "The remaining notes are on the crystal's structure and ground state.", "A real form can lie above another if it is made at high pressure or temperature. DFT can also misrank two forms, as r²SCAN puts rutile above anatase, and hcp Co above bcc.", "In our tests on compounds of Rh, Ir, Pd, Pt or Au with oxygen or a halogen, the gap in r²SCAN was typically 30 to 50% narrower than HSE06's, which may itself be too wide."], "caution": "Some of these results are doubtful; see the notes after them.", "values": {"host_band_gap_eV": 3.6, "stable_charges": [3, 1, -1, -3], "further_charges_may_be_stable": true, "transition_levels": [{"charges": "+3/+1", "above_valence_band_eV": 0.7, "below_conduction_band_eV": 2.9}, {"charges": "+1/-1", "above_valence_band_eV": 2.24, "below_conduction_band_eV": 1.36}, {"charges": "-1/-3", "above_valence_band_eV": 2.47, "below_conduction_band_eV": 1.13}], "formation_energy_with_fermi_level_at_valence_band_top_eV": {"+3": -1.44, "+2": -0.54, "+1": -0.04, "0": 2.48, "-1": 4.43, "-2": 7.07, "-3": 9.37}, "formation_energy_with_fermi_level_in_mid_gap_eV": 1.75, "growth_for_these_energies": {"chemical_potentials_from_elements_at_0_K_eV": {"Au": -0.36}, "in_equilibrium_with": ["solid Au₂O₃ from the Materials Project", "solid NaIO₃ from the Materials Project"]}, "unpaired_electrons": {"+3": 0, "+1": 2, "-1": 0, "-3": 0}, "capture_of_a_carrier": {"charge_before": -1, "captures": "hole", "zero_phonon_line_eV": 1.95, "relaxation_energy_eV": 1.16, "mean_phonon_energy_meV": null, "huang_rhys_factor": null, "classical_barrier_to_nonradiative_capture_eV": null, "emission_peak_if_radiative_eV": 0.79, "emission_width_at_300_K_eV": 0.59}}, "structure": {"cell": {"a": 5.56, "b": 7.022, "c": 8.223, "alpha": 106.17, "beta": 95.71, "gamma": 110.17}, "sites": [["Na", "1a", -0.0083, -0.007, 0.0094], ["Au", "1a", 0.2297, 0.0044, 0.464], ["I", "1a", 0.3263, 0.6311, 0.1607], ["I", "1a", 0.331, 0.7065, 0.6967], ["I", "1a", 0.6397, 0.3518, 0.8476], ["I", "1a", 0.708, 0.3058, 0.3309], ["O", "1a", 0.0369, 0.382, 0.0881], ["O", "1a", 0.089, 0.7833, 0.5749], ["O", "1a", 0.1112, 0.7863, 0.2296], ["O", "1a", 0.1803, 0.7228, 0.8811], ["O", "1a", 0.3134, 0.233, 0.691], ["O", "1a", 0.3508, 0.2209, 0.3452], ["O", "1a", 0.4657, 0.6452, 0.3725], ["O", "1a", 0.4893, 0.3127, 0.0283], ["O", "1a", 0.6051, 0.9645, 0.7715], ["O", "1a", 0.6492, 0.6214, 0.8821], ["O", "1a", 0.7081, 0.046, 0.221], ["O", "1a", 0.8456, 0.3395, 0.5509]], "relaxed_in": "r²SCAN", "starting_structure": "a measured one from the Crystallography Open Database"}, "ground_state": {"method": "r²SCAN", "program": "our DFT code", "energy_above_hull_meV_per_atom": 7, "magnetic_order": "none"}, "notes_on_the_results": {"notes": ["Aligned by the mean electrostatic potential, HSE06's valence-band top lies 0.65 eV below r²SCAN's, and its conduction-band bottom 0.41 eV above r²SCAN's, whose gap is 2.53 eV with the supercell's settings. These values leave out spin–orbit coupling, which hardly changes the ground state's gap. Unless it is said below, a deep level stays put while those edges move, so its depth changes by that edge's shift.", "The level (+3/+1) takes more than one electron at once (negative U), and there the charge +2 lies 0.20 eV higher. The level (+1/−1) takes more than one electron at once (negative U), and there the charge 0 lies 0.29 eV higher. The level (−1/−3) takes more than one electron at once (negative U), and there the charge −2 lies 0.17 eV higher.", "At a charge of −3, its 4 nearest O (at first 1.98 Å away) move by up to 0.3 Å outwards. At a charge of −1, one O atom nearby moves 1.0 Å towards the site, and then has 1 O at 1.42 Å, while 3 other O atoms move 0.6 to 0.9 Å. At a charge of +1, with two unpaired electrons and 98% of the atoms' spin on two O, one O atom nearby moves 2.0 Å, and then has 1 O at 1.22 Å, while one other O atom moves 1.6 Å. At a charge of +3, one O atom nearby moves 1.2 Å towards the site, and then has 1 O at 1.30 Å, while 2 other O atoms move 0.6 to 1.2 Å towards the site, and 4 atoms have between them formed 2 O–O bonds of 1.30 Å.", "By these energies the crystal can't form from I₂ and O₂ at 1000 K and 1 bar (−1.06 eV for I and −1.10 eV for O), so the growth that needs the least of those gases is taken, whether or not it is the best.", "At a charge of −1 the defect can capture a hole from the valence-band top, which frees 1.95 eV. The atoms then rearrange, by 14.9 amu^½ Å in mass-weighted distance, and give 1.16 eV to phonons, so the emission peaks at 0.79 eV. Of that relaxation, 0.19 eV is the correction for the cell's size, mostly for the ions' polarisation beyond it. The motion and its forces are only those within the cell. An atom moves by 1.5 Å or more, so that distance is too long if a like site lies nearer. By the forces that set off that motion, the phonons' mean energy is 17 meV, and so the Huang–Rhys factor is 69. That makes the band 0.33 eV wide at half its height in the cold, and 0.59 eV at 300 K. The two states' parabolas cross 0.13 eV up, which is the classical barrier to capture without light. Any error in HSE06's gap passes into these energies. This capture is at the level (0/−1), 1.95 eV above the valence-band top and 1.65 eV below the conduction-band bottom. That isn't among the levels above, since the state at a charge of 0 misses being stable by 0.29 eV where it comes nearest. In that state, with one unpaired electron and 92% of the atoms' spin on two O, one O atom nearby moves 2.3 Å, into the empty site, and then has 1 O at 1.30 Å, while one other O atom moves 1.6 Å. One pair of parabolas doesn't describe so long a move, so the phonons' energy, the Huang–Rhys factor and the barrier can't be trusted. The hole is taken from its band's edge, though by this method it first traps itself in this crystal, by 0.58 eV, which would lower the zero-phonon line by as much. In our tests in GaN, this method's emission peaks were 0.15 to 0.9 eV too low.", "With the Fermi level at the conduction-band bottom, Na on Au's site and a distant vacancy of Na together cost 1.1 eV less, so there this vacancy may turn into such a pair.", "With the Fermi level less than 0.48 eV above the valence-band top, or less than 0.47 eV below the conduction-band bottom, its energy is below zero, so it would form until it had pushed the Fermi level back.", "The size correction reaches 2.3 eV, so the energy at a charge of −3 is less sure. By this method, the last hole at a charge of +3 is bound hardly more deeply, if at all, than one that traps itself in the perfect crystal, which gains 0.58 eV with its self-interaction avoided. So it may belong or pass to the host, and that charge may not be stable. Each charge's spin was chosen at a k-point that splits degenerate levels, and in PBEsol unless another came close there, so a higher one may be the true one. Only the nearest neighbours are listed, so longer bonds may be left out. HSE06 often makes so wide a gap too narrow, by a few tenths of an eV or, in the widest, by over 2 eV, so levels may lie further from one edge or both than is given, and one just inside the true gap may be missed. The edges' error also passes into the formation energies of charged states, and of those with a shallow or localised carrier.", "The remaining notes are on the crystal's structure and ground state.", "The crystal lies 7 meV per atom above another structure of this formula, a measured one (COD 4336341) in space group P2_1/c."], "on_the_method": {"known_error": "This sort of defect wasn't checked systematically, but donors' levels deeper than 0.1 eV were 0.4 eV from measured ones on average, and anion vacancies' 0.6 eV; formation energies were 0.5 eV off for Schottky and Frenkel pairs, nearly all in halides, and a like calculation of neutral oxygen vacancies was 0.8 eV off."}}, "run_times": {"this_property": ["Our DFT code, r²SCAN single point (18 atoms, 48 k-points): 43 s on 4 vCPUs (Intel Xeon).", "Our DFT code, HSE06 single point with band energies (18 atoms, 48 k-points, bands at 5 k-points): 3.5 min on 16 vCPUs (AMD EPYC).", "Our DFT code, r²SCAN single point with band energies (18 atoms, 72 k-points, bands at 4 k-points): 12 s on 16 vCPUs (AMD EPYC).", "Our DFT code, r²SCAN DFPT Γ-point phonons, permittivity and Born charges with their ground state (18 atoms, 60 k-points, further k-points of its own for the field's response): 1.8 min on 16 vCPUs (AMD EPYC).", "pydefect, finite-size charge corrections, 52 runs: 2 to 3 s each on 4 vCPUs, summing to 2.2 min.", "Its runs, timed or not, include those on the perfect crystal, and any on an element, but not those behind its hull of competing phases."]}}